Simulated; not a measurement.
{"formula": "Np2O4F", "space_group": "C2/m", "property": "magnetic ground state among collinear orders", "method": {"name": "r²SCAN+U (U = 1 eV on Np)", "program": "dft", "known_error": "Our tests don't give its error for the magnetic order of a compound of Np or Pu, and it can choose the wrong order, or give one to a crystal that really has none."}, "notes": ["The moments are spins alone, and a site's is that within a sphere whose radius is about 0.4 of its atom's shortest bond.", "A label such as O1 counts that element's sites, in the structure's order.", "The values with spin–orbit coupling rest on a further run, with no atom moved and the spins started along c. All the others leave it out. A small change in an actinide's spin doesn't show that the coupling matters little.", "The moments on neptunium are the spins alone, without the orbital moment, which opposes the spin and is usually as large or larger. The real moments on neptunium, and their order, may be quite different, or they may vanish."], "caution": "Some of these results are doubtful; see the notes after them.", "values": {"magnetic_order": "antiferromagnetic", "kind_of_order_is_decided_in_this_method": false, "net_moment_μB_per_formula_unit": 0.0, "site_moments_μB": {"Np": [2.3, -2.3], "O1": [0.09, -0.09], "O2": [0.11, -0.11]}, "with_spin_orbit": {"sizes_of_spin_moments_μB": {"Np": 2.15}}, "without_it_on_the_same_k_points": {"sizes_of_spin_moments_μB": {"Np": 2.3}}, "list_of_orders": [{"order": "the ground state's order (spins opposed in none of the Np–Np pairs at 3.81 Å, none at 3.84 Å, none at 4.01 Å and all at 4.55 Å)", "energy_meV_per_magnetic_atom": -0.6}, {"order": "parallel spins", "energy_meV_per_magnetic_atom": 0}, {"order": "spins opposed in none of the Np–Np pairs at 3.81 Å, all at 3.84 Å, all at 4.01 Å and none at 4.55 Å", "energy_meV_per_magnetic_atom": 6.2}, {"order": "spins opposed in none of the Np–Np pairs at 3.81 Å, all at 3.84 Å, all at 4.01 Å and all at 4.55 Å", "energy_meV_per_magnetic_atom": 7.4}]}, "structure": {"cell": {"a": 6.68, "b": 3.665, "c": 8.208, "beta": 108.66}, "sites": [["Np", "4i", 0.0951, 0, 0.292], ["O", "4i", 0.2021, 0, 0.5998], ["O", "4i", 0.4025, 0, 0.2188], ["F", "2a", 0, 0, 0]], "relaxed_in": "r²SCAN+U (U = 1 eV on Np)", "starting_structure": "a calculated one from the Alexandria database"}, "ground_state": {"method": "r²SCAN+U", "program": "dft", "energy_above_hull_meV_per_atom": 89}, "notes_on_the_results": {"notes": ["By their coarse meshes of k-points, the list's energies can be several meV off.", "The crystal's relaxation began in space group R-3m with 7 atoms in the primitive cell, and didn't keep that symmetry.", "The magnetic order is undecided, since the lowest states are too close to rank with confidence. One of them has a net moment of 5.0 μB per formula unit, and the values are for another. Spins are parallel out to 4.01 Å, and opposed in all of the Np–Np pairs at 4.55 Å and in none at 5.39 Å. The spins form (001) layers 3.2 to 4.5 Å apart, two up and two down. The pairs that F bridges at over 140° are Np–F–Np at 4.55 Å (180°), all opposed.", "This is the lowest state found from 15 collinear starts. The list's distances and energies, per Np, are from rougher runs with fewer k-points, on the structure relaxed from parallel spins. With the full k-points, and relaxed only where that promised a gain, this state lies 0.6 meV per Np below parallel spins. Relaxing this order promised next to no gain, so its structure is the one to which the parallel start relaxed. The list leaves out further states, from +8.9 up.", "The electrons with a U may settle in several states, and this is the lowest that a search found in this cell. The orbitals with a U have less symmetry than the starting structure, and the atoms were free to follow. An order of f orbitals can distort a crystal far more here than it really does.", "The crystal comes out as a metal with its U, which suits insulators: a U favours moments, and an order of charges or orbitals that would open a gap can be missed."]}}